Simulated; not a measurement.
{"formula": "Hg2SnBr6", "space_group": "P-1", "property": "refractive index and optical absorption", "method": {"name": "r²SCAN+rVV10 by independent particles, moved to HSE06's gap, without excitons, local fields, phonons or spin–orbit coupling", "program": "dft", "known_error": "In our tests on 54 crystals with direct gaps over 1.2 eV, it missed the refractive index measured below the gap by 3% on average, while Abbe numbers were about a quarter too high, and absorption near the edge was often only half the measured."}, "notes": ["Local fields would lower the index and the absorption most for light polarised perpendicular to its layers. In our tests on four layered semiconductors, that index less the one within the layers was 0.2 to 0.6 too high, so a large birefringence may be half the real one, and a small one many times too small or of the wrong sign. If p, d or f levels of Hg form a band edge, spin–orbit coupling mixes them, which can brighten a weak or forbidden transition, though not one that parity forbids, and can shrink the spread between polarisations.", "The onsets share the error of HSE06's gap. In our tests on 31 oxides and halides of Zn, Cd, Ga, In, Ge, Sn or Sb, HSE06's gap was nearly always narrower than the measured one, by 0.55 eV on average.", "Coordinates of k are in the reciprocal axes of the conventional cell.", "The remaining notes are on the crystal's structure and ground state.", "The gap of a halide in r²SCAN+rVV10 is typically 25 to 35% too narrow, by our tests."], "values": {"refractive_index_at_long_wavelengths": 2.21, "electronic_permittivity": 4.91, "refractive_index_at_589_nm": 2.38, "refractive_index_at_589_nm_by_polarisation": {"at 33° from b": 2.29, "at 41° from c": 2.36, "at 50° from c": 2.48}, "birefringence_at_long_wavelengths": 0.19, "birefringence_at_589_nm": 0.185, "abbe_number": null, "onset_of_direct_absorption_at_1_per_μm_eV": 2.63, "onset_above_band_gap_eV": 0.24, "onset_of_direct_absorption_at_10_per_μm_eV": 2.81, "direct_absorption_at_589_nm_per_μm": 0, "efficiency_of_an_ideal_solar_cell_0.5_μm_thick_by_direct_absorption_percent": 8.4}, "structure": {"cell": {"a": 4.136, "b": 7.145, "c": 10.168, "alpha": 76.81, "beta": 90.25, "gamma": 84.84}, "sites": [["Hg", "2i", 0.334, 0.4092, 0.3362], ["Sn", "1a", 0, 0, 0], ["Br", "2i", 0.0787, 0.4067, 0.8397], ["Br", "2i", 0.2353, 0.7529, 0.4909], ["Br", "2i", 0.4868, 0.1057, 0.1748]], "relaxed_in": "r²SCAN+rVV10", "starting_structure": "a calculated one from the Alexandria database"}, "ground_state": {"method": "r²SCAN+rVV10", "program": "dft", "energy_above_hull_meV_per_atom": 41, "magnetic_order": "none"}, "notes_on_the_results": {"notes": ["Every transition is moved up by 0.60 eV, which makes the least direct gap 2.62 eV, as in HSE06. The band gap in HSE06 is 2.39 eV, and without phonons nothing is absorbed between the two.", "The transition across r²SCAN+rVV10's least direct gap, at a point near k = (0.17, 0.21, −0.14), is weak: its Kane energy 2|p|²/m is 0.54 eV, as a mean over polarisations. The first transition at that point whose mean Kane energy is 1 eV or more lies 1.84 eV higher.", "Some polarisation reaches 1 per μm at 2.62 eV, and at 2.81 eV all of them do, a spread of 0.19 eV. The first polarisation lies at 42° from a and the last at 37° from a, 78° apart.", "Up to 10 eV, the mean ε₂, smoothed by 0.1 eV, has peaks of 2.5 at 3.0 eV, 5.2 at 4.3 eV, 7.4 at 5.9 eV and 3.5 at 8.3 eV.", "The mean index rises by 0.2327 from 656 to 486 nm, for an Abbe number of 5.9, which doesn't count, since the crystal absorbs at or near those wavelengths.", "Sunlight (AM1.5G) offers 7.7 mA/cm² above the band gap of 2.39 eV, of which a film 500 nm thick on a mirror, with no reflection at its front, absorbs 4.4 by direct transitions. With only the radiative loss of a perfect absorber with that gap, a film's efficiency would be 8.4%."]}, "run_times": {"this_property": ["HSE06 single point with band energies (9 atoms, 36 k-points, bands at 7 k-points): 33 s on 16 vCPUs (Intel Xeon).", "r²SCAN+rVV10 single point with independent-particle optics (9 atoms, 72 k-points, 99 bands, k·p interpolation between the k-points): 95 s on 4 vCPUs (Intel Xeon).", "r²SCAN+rVV10 single point with independent-particle optics (9 atoms, 72 k-points, 1 k-point for the optics, 19 empty bands): 49 s on 4 vCPUs (Intel Xeon).", "Together these used 18 vCPU-minutes."]}}